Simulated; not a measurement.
{"formula": "Ba2Pd(PO4)2", "space_group": "C2/m", "property": "electronic permittivity and Born charges", "method": {"name": "HSE06 perturbation theory, with the ions held, on the structure from r²SCAN", "program": "dft", "known_error": "In our tests of HSE06 on 19 crystals without moments, the electronic permittivity was typically 2% from the measured one, and at worst 35% too low."}, "notes": ["The indices and the reflectance, at normal incidence, hold well below the gap and above the vibrations, and the polarisability is by Clausius and Mossotti's relation. A single permittivity is a mean over directions, and the single index and the reflectance follow from the mean electronic permittivity. The principal indices are listed lowest first, and the birefringence is their spread.", "Tensors have x along a and y in the plane of a and b, and a Born tensor is that of the atom at its site's listed position, with a row for each direction of the field. An element's sites are numbered in the structure's order.", "The structure's stability wasn't tested in HSE06.", "The remaining notes are on the crystal's structure and ground state.", "In our tests on compounds of Rh, Ir, Pd, Pt or Au with oxygen or a halogen, the gap in r²SCAN was typically 30 to 50% narrower than HSE06's, which may itself be too wide."], "values": {"electronic_permittivity": 2.83, "refractive_index": 1.68, "principal_refractive_indices": [1.609, 1.703, 1.73], "birefringence": 0.121, "reflectance_below_the_gap": 0.065, "electronic_polarisability_Å3_per_formula_unit": 19.2, "electronic_permittivity_tensor": [[2.82, 0, 0.13], [0, 2.99, 0], [0.13, 0, 2.66]], "born_charges_e": [{"site": "Ba", "mean": 2.68, "tensor": [[2.91, 0, -0.06], [0, 2.35, 0], [-0.06, 0, 2.78]]}, {"site": "Pd", "mean": 1.74, "tensor": [[1.87, 0, 0.68], [0, 2.82, 0], [0.84, 0, 0.53]]}, {"site": "P", "mean": 3.44, "tensor": [[2.76, 0, 0.49], [0, 4.15, 0], [-0.22, 0, 3.4]]}, {"site": "O1", "mean": -1.79, "tensor": [[-1.82, 0, -0.53], [0, -1.82, 0], [-0.34, 0, -1.75]]}, {"site": "O2", "mean": -1.68, "tensor": [[-2.14, 0, 0.2], [0, -1.07, 0], [0.4, 0, -1.83]]}, {"site": "O3", "mean": -1.76, "tensor": [[-1.33, -0.39, -0.22], [-0.36, -2.52, -0.74], [-0.1, -0.59, -1.44]]}]}, "structure": {"cell": {"a": 12.248, "b": 5.196, "c": 6.91, "beta": 104.83}, "sites": [["Ba", "4i", 0.3283, 0, 0.2865], ["Pd", "2a", 0, 0, 0], ["P", "4i", 0.3644, 0, 0.7948], ["O", "4i", 0.2446, 0, 0.6555], ["O", "4i", 0.453, 0, 0.6777], ["O", "8j", 0.1274, 0.2597, 0.0649]], "relaxed_in": "r²SCAN", "starting_structure": "a calculated one, made by putting other elements into a structure from the Materials Project or the Crystallography Open Database and relaxing it with the learned potential PET-OMat"}, "ground_state": {"method": "r²SCAN", "program": "dft", "energy_above_hull_meV_per_atom": 6, "magnetic_order": "none"}, "run_times": {"this_property": ["HSE06 single point (13 atoms, 30 k-points): 55 s on 16 vCPUs (Intel Xeon).", "HSE06 DFPT permittivity and Born charges with their ground state (13 atoms, 30 k-points): 6.2 min on 16 vCPUs (Intel Xeon).", "Together these used 1.9 vCPU-hours."]}}